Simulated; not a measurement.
{"material": "amorphous InLaO₃ on 4H-SiC", "family": "amorphous insulators on GaN and silicon carbide", "design": {"channel": "4H-SiC", "host": "La", "guest": "In", "share": 0.5, "nitrogen": 0}, "what": "one periodic stack of amorphous InLaO₃ and 4H-SiC(0001), with two interfaces", "formula": "In19La19C120H24O69Si120", "method": "Quenched from the melt with the learned potential PET-MAD, and partly relaxed in r²SCAN with the channel's inner planes held. The barriers use this stack's line-up, HSE06 edges for the channel, and dielectric-dependent PBE0 edges for the vibrating glass. The channel is two mirrored halves, whose backs are capped with hydrogen and face each other across a gap.", "check_against_measurements": {"summary": "Barriers for holes were compared with 18 photoemission values from three groups, mostly of simple oxides on GaN. A change of insulator within one group's values was 0.63 eV off, against 1.03 eV for predicting no change, but among the metal oxides alone it was hardly better than predicting no change. Barriers for electrons failed the same check (1.6 eV off, no better than no change), and oxynitrides, the interface's own dipole and the other properties are unchecked.", "properties": {"barrier for holes": {"bar": "missed, with an error in a change of 0.63 eV, where 0.5 was allowed and predicting no change gives 1.03", "least_change_taken_as_resolved": "0.65 eV"}}, "failed": {"barrier for electrons": "an error in a change of 1.63 eV, against a bar of 0.50 and 1.60 for predicting no change"}}, "known_limit": "Against 12 measured cases on GaN and SiC, ten of this method's conduction edges were within about 0.8 eV, as often high as low. MgO's was about 3 eV too low, and that of an oxide of Al and Ti 1.5 eV too high. So a change in the barrier for electrons between insulators was no better than predicting none.", "caveats": ["By our own rule, a cell is partly crystallised if its cations' strongest Bragg peak is over half a perfect crystal's. Glassy ones have 0.15 to 0.4 of it, and some lie between.", "The hybrid's gaps of these glasses can miss those of real films by about 2 eV either way. Silica's is 9.9 eV against a measured 8.9 (Afanas'ev and Stesmans, 2000), and MgO's barriers on GaN are 2.3 eV for holes and 0.1 for electrons, against a measured 1.2 and 2.8 (Supardan and colleagues, 2019)."], "quench_ps": 13.8, "partly_crystallised": false, "strongest_bragg_peak_of_the_cations": 0.479, "barriers_ev": {"electrons": -1.613, "holes": 2.307}, "r2scan_gap_at_one_k_point_ev": 0.624, "largest_force_left_ev_angstrom": 0.77, "structure_from_learned_potential": {"lattice_angstrom": [[9.228, 5.328, 0.0], [-9.228, 5.328, 0.0], [0.0, 0.0, 45.833]], "sites_fractional": [["Si", 0.9963, 0.5034, 0.5979], ["Si", 0.1644, 0.8381, 0.5989], ["Si", 0.9968, 0.0016, 0.599], ["Si", 0.1631, 0.333, 0.5982], ["Si", 0.3288, 0.6683, 0.5992], ["Si", 0.3307, 0.1651, 0.5972], ["Si", 0.4956, 0.4992, 0.599], ["Si", 0.6585, 0.8298, 0.5989], ["Si", 0.4948, 0.9979, 0.5985], ["Si", 0.6651, 0.3352, 0.5996], ["Si", 0.8327, 0.6678, 0.5995], ["Si", 0.8288, 0.1655, 0.5895], ["C", 0.1637, 0.669, 0.5846], ["C", 0.3315, 0.0002, 0.5836], ["C", 0.1636, 0.1669, 0.5842], ["C", 0.3297, 0.5007, 0.5848], ["C", 0.4958, 0.8324, 0.5842], ["C", 0.4984, 0.3338, 0.5847], ["C", 0.6638, 0.6659, 0.585], ["C", 0.8285, 0.9972, 0.5843], ["C", 0.6626, 0.1672, 0.5841], ["C", 0.8299, 0.5002, 0.5843], ["C", 0.9972, 0.8357, 0.5845], ["C", 0.9968, 0.3343, 0.5837], ["Si", 0.1663, 0.6677, 0.5435], ["Si", 0.3325, 0.9994, 0.5431], ["Si", 0.1665, 0.1665, 0.5432], ["Si", 0.3332, 0.5004, 0.5436], ["Si", 0.4986, 0.8324, 0.5434], ["Si", 0.5, 0.334, 0.5435], ["Si", 0.6659, 0.6661, 0.5438], ["Si", 0.8325, 0.9983, 0.5425], ["Si", 0.6652, 0.1669, 0.5424], ["Si", 0.8325, 0.5006, 0.5434], ["Si", 0.9998, 0.8337, 0.5436], ["Si", 0.0003, 0.3344, 0.5422], ["C", 0.1667, 0.5, 0.5294], ["C", 0.3333, 0.8333, 0.5294], ["C", 0.1667, 1.0, 0.5294], ["C", 0.3333, 0.3333, 0.5294], ["C", 0.5, 0.6667, 0.5294], ["C", 0.5, 0.1667, 0.5294], ["C", 0.6667, 0.5, 0.5294], ["C", 0.8333, 0.8333, 0.5294], ["C", 0.6667, 1.0, 0.5294], ["C", 0.8333, 0.3333, 0.5294], ["C", 0.0, 0.6667, 0.5294], ["C", 0.0, 0.1667, 0.5294], ["Si", 0.1667, 0.5, 0.488], ["Si", 0.3333, 0.8333, 0.488], ["Si", 0.1667, 1.0, 0.488], ["Si", 0.3333, 0.3333, 0.488], ["Si", 0.5, 0.6667, 0.488], ["Si", 0.5, 0.1667, 0.488], ["Si", 0.6667, 0.5, 0.488], ["Si", 0.8333, 0.8333, 0.488], ["Si", 0.6667, 1.0, 0.488], ["Si", 0.8333, 0.3333, 0.488], ["Si", 0.0, 0.6667, 0.488], ["Si", 0.0, 0.1667, 0.488], ["C", 0.1667, 0.6667, 0.4743], ["C", 0.3333, 0.0, 0.4743], ["C", 0.1667, 0.1667, 0.4743], ["C", 0.3333, 0.5, 0.4743], ["C", 0.5, 0.8333, 0.4743], ["C", 0.5, 0.3333, 0.4743], ["C", 0.6667, 0.6667, 0.4743], ["C", 0.8333, 0.0, 0.4743], ["C", 0.6667, 0.1667, 0.4743], ["C", 0.8333, 0.5, 0.4743], ["C", 0.0, 0.8333, 0.4743], ["C", 0.0, 0.3333, 0.4743], ["Si", 0.1667, 0.6667, 0.4331], ["Si", 0.3333, 0.0, 0.4331], ["Si", 0.1667, 0.1667, 0.4331], ["Si", 0.3333, 0.5, 0.4331], ["Si", 0.5, 0.8333, 0.4331], ["Si", 0.5, 0.3333, 0.4331], ["Si", 0.6667, 0.6667, 0.4331], ["Si", 0.8333, 0.0, 0.4331], ["Si", 0.6667, 0.1667, 0.4331], ["Si", 0.8333, 0.5, 0.4331], ["Si", 0.0, 0.8333, 0.4331], ["Si", 0.0, 0.3333, 0.4331], ["C", 1.0, 0.5, 0.4195], ["C", 0.1667, 0.8333, 0.4195], ["C", 0.0, 0.0, 0.4195], ["C", 0.1667, 0.3333, 0.4195], ["C", 0.3333, 0.6667, 0.4195], ["C", 0.3333, 0.1667, 0.4195], ["C", 0.5, 0.5, 0.4195], ["C", 0.6667, 0.8333, 0.4195], ["C", 0.5, 1.0, 0.4195], ["C", 0.6667, 0.3333, 0.4195], ["C", 0.8333, 0.6667, 0.4195], ["C", 0.8333, 0.1667, 0.4195], ["Si", 1.0, 0.5, 0.3782], ["Si", 0.1667, 0.8333, 0.3782], ["Si", 0.0, 0.0, 0.3782], ["Si", 0.1667, 0.3333, 0.3782], ["Si", 0.3333, 0.6667, 0.3782], ["Si", 0.3333, 0.1667, 0.3782], ["Si", 0.5, 0.5, 0.3782], ["Si", 0.6667, 0.8333, 0.3782], ["Si", 0.5, 1.0, 0.3782], ["Si", 0.6667, 0.3333, 0.3782], ["Si", 0.8333, 0.6667, 0.3782], ["Si", 0.8333, 0.1667, 0.3782], ["C", 0.1667, 0.6667, 0.3644], ["C", 0.3333, 0.0, 0.3644], ["C", 0.1667, 0.1667, 0.3644], ["C", 0.3333, 0.5, 0.3644], ["C", 0.5, 0.8333, 0.3644], ["C", 0.5, 0.3333, 0.3644], ["C", 0.6667, 0.6667, 0.3644], ["C", 0.8333, 0.0, 0.3644], ["C", 0.6667, 0.1667, 0.3644], ["C", 0.8333, 0.5, 0.3644], ["C", 0.0, 0.8333, 0.3644], ["C", 0.0, 0.3333, 0.3644], ["H", 0.1667, 0.6667, 0.3411], ["H", 0.3333, 0.0, 0.3411], ["H", 0.1667, 0.1667, 0.3411], ["H", 0.3333, 0.5, 0.3411], ["H", 0.5, 0.8333, 0.3411], ["H", 0.5, 0.3333, 0.3411], ["H", 0.6667, 0.6667, 0.3411], ["H", 0.8333, 0.0, 0.3411], ["H", 0.6667, 0.1667, 0.3411], ["H", 0.8333, 0.5, 0.3411], ["H", 0.0, 0.8333, 0.3411], ["H", 0.0, 0.3333, 0.3411], ["Si", 0.0041, 0.4981, 0.9999], ["Si", 0.1657, 0.8299, 0.9982], ["Si", 0.0035, 0.0009, 0.0], ["Si", 0.1726, 0.331, 0.0009], ["Si", 0.3339, 0.6625, 0.0003], ["Si", 0.3348, 0.1656, 0.9996], ["Si", 0.5037, 0.5023, 0.0004], ["Si", 0.6665, 0.8317, 0.0], ["Si", 0.5005, 0.997, 0.9975], ["Si", 0.6667, 0.3349, 0.9987], ["Si", 0.8355, 0.6674, 0.0003], ["Si", 0.8356, 0.1673, 0.9987], ["C", 0.1682, 0.666, 0.0137], ["C", 0.3346, 0.9973, 0.0125], ["C", 0.1687, 0.1639, 0.0146], ["C", 0.3365, 0.4993, 0.0148], ["C", 0.501, 0.8326, 0.0132], ["C", 0.5011, 0.3336, 0.0137], ["C", 0.6696, 0.6684, 0.0142], ["C", 0.834, 0.9998, 0.0129], ["C", 0.6671, 0.1661, 0.0122], ["C", 0.8354, 0.4995, 0.0132], ["C", 0.0019, 0.8334, 0.0137], ["C", 0.002, 0.3306, 0.0136], ["Si", 0.1668, 0.6668, 0.0546], ["Si", 0.3336, 0.9992, 0.054], ["Si", 0.1671, 0.166, 0.0551], ["Si", 0.3339, 0.4999, 0.0552], ["Si", 0.5001, 0.8335, 0.0545], ["Si", 0.5001, 0.3332, 0.0547], ["Si", 0.6671, 0.6671, 0.0551], ["Si", 0.8334, 0.0001, 0.0545], ["Si", 0.6665, 0.1665, 0.054], ["Si", 0.8336, 0.4997, 0.0545], ["Si", 0.0007, 0.8335, 0.0547], ["Si", 0.0, 0.3327, 0.0546], ["C", 0.1667, 0.5, 0.0686], ["C", 0.3333, 0.8333, 0.0686], ["C", 0.1667, 1.0, 0.0686], ["C", 0.3333, 0.3333, 0.0686], ["C", 0.5, 0.6667, 0.0686], ["C", 0.5, 0.1667, 0.0686], ["C", 0.6667, 0.5, 0.0686], ["C", 0.8333, 0.8333, 0.0686], ["C", 0.6667, 1.0, 0.0686], ["C", 0.8333, 0.3333, 0.0686], ["C", 0.0, 0.6667, 0.0686], ["C", 0.0, 0.1667, 0.0686], ["Si", 0.1667, 0.5, 0.1099], ["Si", 0.3333, 0.8333, 0.1099], ["Si", 0.1667, 1.0, 0.1099], ["Si", 0.3333, 0.3333, 0.1099], ["Si", 0.5, 0.6667, 0.1099], ["Si", 0.5, 0.1667, 0.1099], ["Si", 0.6667, 0.5, 0.1099], ["Si", 0.8333, 0.8333, 0.1099], ["Si", 0.6667, 1.0, 0.1099], ["Si", 0.8333, 0.3333, 0.1099], ["Si", 0.0, 0.6667, 0.1099], ["Si", 0.0, 0.1667, 0.1099], ["C", 0.1667, 0.6667, 0.1236], ["C", 0.3333, 0.0, 0.1236], ["C", 0.1667, 0.1667, 0.1236], ["C", 0.3333, 0.5, 0.1236], ["C", 0.5, 0.8333, 0.1236], ["C", 0.5, 0.3333, 0.1236], ["C", 0.6667, 0.6667, 0.1236], ["C", 0.8333, 0.0, 0.1236], ["C", 0.6667, 0.1667, 0.1236], ["C", 0.8333, 0.5, 0.1236], ["C", 0.0, 0.8333, 0.1236], ["C", 0.0, 0.3333, 0.1236], ["Si", 0.1667, 0.6667, 0.1648], ["Si", 0.3333, 0.0, 0.1648], ["Si", 0.1667, 0.1667, 0.1648], ["Si", 0.3333, 0.5, 0.1648], ["Si", 0.5, 0.8333, 0.1648], ["Si", 0.5, 0.3333, 0.1648], ["Si", 0.6667, 0.6667, 0.1648], ["Si", 0.8333, 0.0, 0.1648], ["Si", 0.6667, 0.1667, 0.1648], ["Si", 0.8333, 0.5, 0.1648], ["Si", 0.0, 0.8333, 0.1648], ["Si", 0.0, 0.3333, 0.1648], ["C", 1.0, 0.5, 0.1784], ["C", 0.1667, 0.8333, 0.1784], ["C", 0.0, 0.0, 0.1784], ["C", 0.1667, 0.3333, 0.1784], ["C", 0.3333, 0.6667, 0.1784], ["C", 0.3333, 0.1667, 0.1784], ["C", 0.5, 0.5, 0.1784], ["C", 0.6667, 0.8333, 0.1784], ["C", 0.5, 1.0, 0.1784], ["C", 0.6667, 0.3333, 0.1784], ["C", 0.8333, 0.6667, 0.1784], ["C", 0.8333, 0.1667, 0.1784], ["Si", 1.0, 0.5, 0.2197], ["Si", 0.1667, 0.8333, 0.2197], ["Si", 0.0, 0.0, 0.2197], ["Si", 0.1667, 0.3333, 0.2197], ["Si", 0.3333, 0.6667, 0.2197], ["Si", 0.3333, 0.1667, 0.2197], ["Si", 0.5, 0.5, 0.2197], ["Si", 0.6667, 0.8333, 0.2197], ["Si", 0.5, 1.0, 0.2197], ["Si", 0.6667, 0.3333, 0.2197], ["Si", 0.8333, 0.6667, 0.2197], ["Si", 0.8333, 0.1667, 0.2197], ["C", 0.1667, 0.6667, 0.2335], ["C", 0.3333, 0.0, 0.2335], ["C", 0.1667, 0.1667, 0.2335], ["C", 0.3333, 0.5, 0.2335], ["C", 0.5, 0.8333, 0.2335], ["C", 0.5, 0.3333, 0.2335], ["C", 0.6667, 0.6667, 0.2335], ["C", 0.8333, 0.0, 0.2335], ["C", 0.6667, 0.1667, 0.2335], ["C", 0.8333, 0.5, 0.2335], ["C", 0.0, 0.8333, 0.2335], ["C", 0.0, 0.3333, 0.2335], ["H", 0.1667, 0.6667, 0.2568], ["H", 0.3333, 0.0, 0.2568], ["H", 0.1667, 0.1667, 0.2568], ["H", 0.3333, 0.5, 0.2568], ["H", 0.5, 0.8333, 0.2568], ["H", 0.5, 0.3333, 0.2568], ["H", 0.6667, 0.6667, 0.2568], ["H", 0.8333, 0.0, 0.2568], ["H", 0.6667, 0.1667, 0.2568], ["H", 0.8333, 0.5, 0.2568], ["H", 0.0, 0.8333, 0.2568], ["H", 0.0, 0.3333, 0.2568], ["O", 0.5353, 0.7715, 0.8392], ["In", 0.1519, 0.0481, 0.6621], ["O", 0.2671, 0.6895, 0.9111], ["La", 0.1644, 0.4487, 0.9297], ["O", 0.4857, 0.491, 0.6348], ["O", 0.9172, 0.9931, 0.7844], ["O", 0.2812, 0.2767, 0.6798], ["In", 0.353, 0.9884, 0.7233], ["O", 0.8731, 0.4296, 0.693], ["La", 0.9533, 0.6068, 0.9286], ["O", 0.5879, 0.3582, 0.753], ["O", 0.4593, 0.3703, 0.8668], ["O", 0.4681, 0.1758, 0.6987], ["O", 0.0475, 0.8809, 0.6918], ["In", 0.3082, 0.4902, 0.662], ["O", 0.5051, 0.9895, 0.9616], ["O", 0.7161, 0.0476, 0.6805], ["O", 0.8348, 0.1653, 0.9623], ["In", 0.6972, 0.4577, 0.8604], ["La", 0.0175, 0.432, 0.7354], ["O", 0.1891, 0.3301, 0.9663], ["O", 0.4286, 0.0976, 0.813], ["O", 0.2129, 0.0356, 0.748], ["In", 0.5113, 0.8729, 0.6635], ["O", 0.2704, 0.4957, 0.8588], ["O", 0.0212, 0.1991, 0.722], ["In", 0.6878, 0.6722, 0.9345], ["O", 0.1452, 0.3345, 0.633], ["O", 0.7576, 0.2209, 0.7387], ["La", 0.6704, 0.2029, 0.926], ["O", 0.993, 0.4968, 0.6329], ["O", 0.2613, 0.4952, 0.7462], ["O", 0.6193, 0.4843, 0.6904], ["O", 0.0056, 0.0062, 0.9644], ["O", 0.8333, 0.9781, 0.8457], ["O", 0.4575, 0.9304, 0.7545], ["La", 0.9476, 0.847, 0.8628], ["La", 0.6523, 0.2222, 0.785], ["In", 0.9112, 0.1543, 0.8116], ["O", 0.7349, 0.8405, 0.7243], ["O", 0.6621, 0.339, 0.9633], ["La", 0.4216, 0.8703, 0.8048], ["O", 0.426, 0.1364, 0.9091], ["In", 0.7975, 0.0599, 0.7225], ["O", 0.9323, 0.544, 0.856], ["O", 0.3376, 0.8265, 0.6954], ["O", 0.7085, 0.6563, 0.8497], ["In", 0.5777, 0.4966, 0.7842], ["La", 0.9498, 0.8425, 0.7449], ["O", 0.7794, 0.6881, 0.7829], ["La", 0.2429, 0.4703, 0.8007], ["In", 0.6453, 0.9712, 0.8626], ["O", 0.6644, 0.8296, 0.9632], ["In", 0.2211, 0.2749, 0.8649], ["O", 0.656, 0.9752, 0.9094], ["O", 0.5185, 0.5161, 0.9652], ["O", 0.4856, 0.6731, 0.684], ["O", 0.204, 0.6613, 0.8123], ["La", 0.1763, 0.997, 0.9284], ["O", 0.6536, 0.8284, 0.634], ["O", 0.838, 0.6691, 0.6344], ["In", 0.4295, 0.1276, 0.8621], ["O", 0.6785, 0.0289, 0.8066], ["La", 0.2035, 0.0773, 0.8028], ["O", 0.7047, 0.5057, 0.9089], ["La", 0.7249, 0.7173, 0.6718], ["O", 0.6616, 0.3239, 0.6346], ["O", 0.5004, 0.632, 0.9115], ["O", 0.8352, 0.6699, 0.9648], ["O", 0.2073, 0.0709, 0.8585], ["O", 0.3339, 0.6516, 0.9652], ["In", 0.4996, 0.5985, 0.8664], ["O", 0.6642, 0.239, 0.8688], ["O", 0.9959, 0.6436, 0.7494], ["O", 0.9862, 0.0129, 0.6341], ["O", 0.1926, 0.247, 0.9093], ["O", 0.1518, 0.8228, 0.9628], ["La", 0.2038, 0.7026, 0.8655], ["O", 0.3559, 0.3399, 0.7835], ["In", 0.4921, 0.3147, 0.661], ["La", 0.915, 0.2861, 0.662], ["O", 0.3341, 0.1651, 0.9644], ["O", 0.0128, 0.4949, 0.9647], ["O", 0.164, 0.8501, 0.634], ["O", 0.927, 0.3784, 0.9089], ["O", 0.0584, 0.835, 0.8185], ["La", 0.092, 0.6791, 0.6713], ["O", 0.0861, 0.7977, 0.8957], ["O", 0.4279, 0.9295, 0.8595], ["O", 0.4997, 0.005, 0.6331], ["O", 0.1297, 0.2366, 0.8228], ["O", 0.3271, 0.6723, 0.6349], ["La", 0.9512, 0.6017, 0.801], ["O", 0.6891, 0.4208, 0.8131], ["O", 0.3279, 0.1601, 0.6328], ["O", 0.8637, 0.8594, 0.9127], ["In", 0.4615, 0.805, 0.934], ["La", 0.4402, 0.3487, 0.9277], ["In", 0.9045, 0.3278, 0.8638], ["O", 0.5115, 0.6744, 0.7834], ["In", 0.6736, 0.3453, 0.7138], ["O", 0.1345, 0.4804, 0.6853], ["La", 0.4624, 0.723, 0.7332], ["In", 0.8392, 0.0024, 0.9387], ["O", 0.9644, 0.3559, 0.7886], ["La", 0.2711, 0.2777, 0.7309], ["In", 0.7167, 0.8219, 0.807]]}, "structure_after_r2scan": {"lattice_angstrom": [[9.228, 5.328, 0.0], [-9.228, 5.328, 0.0], [0.0, 0.0, 45.833]], "sites_fractional": [["Si", 0.9953, 0.4999, 0.5978], ["Si", 0.165, 0.8346, 0.5979], ["Si", 0.9962, 0.9997, 0.5985], ["Si", 0.164, 0.3309, 0.5984], ["Si", 0.3293, 0.6665, 0.5992], ["Si", 0.3303, 0.164, 0.5978], ["Si", 0.4978, 0.499, 0.5989], ["Si", 0.6592, 0.8284, 0.5985], ["Si", 0.4961, 0.9972, 0.5986], ["Si", 0.6648, 0.3338, 0.5996], ["Si", 0.8337, 0.6663, 0.5992], ["Si", 0.8287, 0.1638, 0.5886], ["C", 0.1636, 0.666, 0.5847], ["C", 0.332, 0.9996, 0.584], ["C", 0.1637, 0.1652, 0.5844], ["C", 0.3304, 0.4994, 0.5851], ["C", 0.4957, 0.8312, 0.5843], ["C", 0.4977, 0.332, 0.5849], ["C", 0.665, 0.6651, 0.5849], ["C", 0.8284, 0.9961, 0.5841], ["C", 0.6629, 0.1662, 0.5841], ["C", 0.8299, 0.4985, 0.5843], ["C", 0.998, 0.8344, 0.5844], ["C", 0.9976, 0.3322, 0.5838], ["Si", 0.1663, 0.667, 0.5434], ["Si", 0.3328, 0.9995, 0.5432], ["Si", 0.1669, 0.1663, 0.5433], ["Si", 0.3334, 0.5001, 0.5437], ["Si", 0.4983, 0.8321, 0.5434], ["Si", 0.4998, 0.3336, 0.5436], ["Si", 0.6661, 0.6659, 0.5436], ["Si", 0.8325, 0.9982, 0.5422], ["Si", 0.6652, 0.1668, 0.5422], ["Si", 0.8324, 0.5003, 0.5434], ["Si", 0.0001, 0.8336, 0.5434], ["Si", 0.0004, 0.3339, 0.542], ["C", 0.1667, 0.5, 0.5294], ["C", 0.3333, 0.8333, 0.5294], ["C", 0.1667, 1.0, 0.5294], ["C", 0.3333, 0.3333, 0.5294], ["C", 0.5, 0.6667, 0.5294], ["C", 0.5, 0.1667, 0.5294], ["C", 0.6667, 0.5, 0.5294], ["C", 0.8333, 0.8333, 0.5294], ["C", 0.6667, 1.0, 0.5294], ["C", 0.8333, 0.3333, 0.5294], ["C", 0.0, 0.6667, 0.5294], ["C", 0.0, 0.1667, 0.5294], ["Si", 0.1667, 0.5, 0.488], ["Si", 0.3333, 0.8333, 0.488], ["Si", 0.1667, 1.0, 0.488], ["Si", 0.3333, 0.3333, 0.488], ["Si", 0.5, 0.6667, 0.488], ["Si", 0.5, 0.1667, 0.488], ["Si", 0.6667, 0.5, 0.488], ["Si", 0.8333, 0.8333, 0.488], ["Si", 0.6667, 1.0, 0.488], ["Si", 0.8333, 0.3333, 0.488], ["Si", 0.0, 0.6667, 0.488], ["Si", 0.0, 0.1667, 0.488], ["C", 0.1667, 0.6667, 0.4743], ["C", 0.3333, 0.0, 0.4743], ["C", 0.1667, 0.1667, 0.4743], ["C", 0.3333, 0.5, 0.4743], ["C", 0.5, 0.8333, 0.4743], ["C", 0.5, 0.3333, 0.4743], ["C", 0.6667, 0.6667, 0.4743], ["C", 0.8333, 0.0, 0.4743], ["C", 0.6667, 0.1667, 0.4743], ["C", 0.8333, 0.5, 0.4743], ["C", 0.0, 0.8333, 0.4743], ["C", 0.0, 0.3333, 0.4743], ["Si", 0.1667, 0.6667, 0.4331], ["Si", 0.3333, 0.0, 0.4331], ["Si", 0.1667, 0.1667, 0.4331], ["Si", 0.3333, 0.5, 0.4331], ["Si", 0.5, 0.8333, 0.4331], ["Si", 0.5, 0.3333, 0.4331], ["Si", 0.6667, 0.6667, 0.4331], ["Si", 0.8333, 0.0, 0.4331], ["Si", 0.6667, 0.1667, 0.4331], ["Si", 0.8333, 0.5, 0.4331], ["Si", 0.0, 0.8333, 0.4331], ["Si", 0.0, 0.3333, 0.4331], ["C", 1.0, 0.5, 0.4195], ["C", 0.1667, 0.8333, 0.4195], ["C", 0.0, 0.0, 0.4195], ["C", 0.1667, 0.3333, 0.4195], ["C", 0.3333, 0.6667, 0.4195], ["C", 0.3333, 0.1667, 0.4195], ["C", 0.5, 0.5, 0.4195], ["C", 0.6667, 0.8333, 0.4195], ["C", 0.5, 1.0, 0.4195], ["C", 0.6667, 0.3333, 0.4195], ["C", 0.8333, 0.6667, 0.4195], ["C", 0.8333, 0.1667, 0.4195], ["Si", 1.0, 0.5, 0.3782], ["Si", 0.1667, 0.8333, 0.3782], ["Si", 0.0, 0.0, 0.3782], ["Si", 0.1667, 0.3333, 0.3782], ["Si", 0.3333, 0.6667, 0.3782], ["Si", 0.3333, 0.1667, 0.3782], ["Si", 0.5, 0.5, 0.3782], ["Si", 0.6667, 0.8333, 0.3782], ["Si", 0.5, 1.0, 0.3782], ["Si", 0.6667, 0.3333, 0.3782], ["Si", 0.8333, 0.6667, 0.3782], ["Si", 0.8333, 0.1667, 0.3782], ["C", 0.1667, 0.6667, 0.3644], ["C", 0.3333, 0.0, 0.3644], ["C", 0.1667, 0.1667, 0.3644], ["C", 0.3333, 0.5, 0.3644], ["C", 0.5, 0.8333, 0.3644], ["C", 0.5, 0.3333, 0.3644], ["C", 0.6667, 0.6667, 0.3644], ["C", 0.8333, 0.0, 0.3644], ["C", 0.6667, 0.1667, 0.3644], ["C", 0.8333, 0.5, 0.3644], ["C", 0.0, 0.8333, 0.3644], ["C", 0.0, 0.3333, 0.3644], ["H", 0.1667, 0.6667, 0.3411], ["H", 0.3333, 0.0, 0.3411], ["H", 0.1667, 0.1667, 0.3411], ["H", 0.3333, 0.5, 0.3411], ["H", 0.5, 0.8333, 0.3411], ["H", 0.5, 0.3333, 0.3411], ["H", 0.6667, 0.6667, 0.3411], ["H", 0.8333, 0.0, 0.3411], ["H", 0.6667, 0.1667, 0.3411], ["H", 0.8333, 0.5, 0.3411], ["H", 0.0, 0.8333, 0.3411], ["H", 0.0, 0.3333, 0.3411], ["Si", 0.004, 0.4981, 0.9997], ["Si", 0.1665, 0.8311, 0.9986], ["Si", 0.0039, 0.0013, 0.0001], ["Si", 0.1688, 0.3309, 0.0012], ["Si", 0.3343, 0.6634, 0.0005], ["Si", 0.3347, 0.1674, 0.9997], ["Si", 0.5019, 0.5015, 0.0006], ["Si", 0.6662, 0.8333, 0.0009], ["Si", 0.5009, 0.0006, 0.999], ["Si", 0.6666, 0.3352, 0.9994], ["Si", 0.8347, 0.6673, 0.0004], ["Si", 0.8345, 0.1676, 0.9999], ["C", 0.1684, 0.6665, 0.0134], ["C", 0.3337, 0.9989, 0.0127], ["C", 0.1682, 0.1646, 0.0145], ["C", 0.3351, 0.4991, 0.0145], ["C", 0.5004, 0.8337, 0.0135], ["C", 0.5007, 0.3341, 0.0138], ["C", 0.6689, 0.6683, 0.0139], ["C", 0.8346, 0.0, 0.0132], ["C", 0.6673, 0.1676, 0.013], ["C", 0.8358, 0.5005, 0.0131], ["C", 0.0015, 0.8332, 0.0133], ["C", 0.0006, 0.3314, 0.0141], ["Si", 0.1667, 0.6667, 0.0546], ["Si", 0.3331, 0.9995, 0.0543], ["Si", 0.167, 0.166, 0.0551], ["Si", 0.3336, 0.4997, 0.0552], ["Si", 0.4998, 0.8334, 0.0548], ["Si", 0.4997, 0.3332, 0.0548], ["Si", 0.667, 0.6669, 0.0551], ["Si", 0.8336, 0.0001, 0.0548], ["Si", 0.6665, 0.1668, 0.0545], ["Si", 0.8338, 0.4999, 0.0546], ["Si", 0.0005, 0.8334, 0.0547], ["Si", 0.9998, 0.3329, 0.0549], ["C", 0.1667, 0.5, 0.0686], ["C", 0.3333, 0.8333, 0.0686], ["C", 0.1667, 1.0, 0.0686], ["C", 0.3333, 0.3333, 0.0686], ["C", 0.5, 0.6667, 0.0686], ["C", 0.5, 0.1667, 0.0686], ["C", 0.6667, 0.5, 0.0686], ["C", 0.8333, 0.8333, 0.0686], ["C", 0.6667, 1.0, 0.0686], ["C", 0.8333, 0.3333, 0.0686], ["C", 0.0, 0.6667, 0.0686], ["C", 0.0, 0.1667, 0.0686], ["Si", 0.1667, 0.5, 0.1099], ["Si", 0.3333, 0.8333, 0.1099], ["Si", 0.1667, 1.0, 0.1099], ["Si", 0.3333, 0.3333, 0.1099], ["Si", 0.5, 0.6667, 0.1099], ["Si", 0.5, 0.1667, 0.1099], ["Si", 0.6667, 0.5, 0.1099], ["Si", 0.8333, 0.8333, 0.1099], ["Si", 0.6667, 1.0, 0.1099], ["Si", 0.8333, 0.3333, 0.1099], ["Si", 0.0, 0.6667, 0.1099], ["Si", 0.0, 0.1667, 0.1099], ["C", 0.1667, 0.6667, 0.1236], ["C", 0.3333, 0.0, 0.1236], ["C", 0.1667, 0.1667, 0.1236], ["C", 0.3333, 0.5, 0.1236], ["C", 0.5, 0.8333, 0.1236], ["C", 0.5, 0.3333, 0.1236], ["C", 0.6667, 0.6667, 0.1236], ["C", 0.8333, 0.0, 0.1236], ["C", 0.6667, 0.1667, 0.1236], ["C", 0.8333, 0.5, 0.1236], ["C", 0.0, 0.8333, 0.1236], ["C", 0.0, 0.3333, 0.1236], ["Si", 0.1667, 0.6667, 0.1648], ["Si", 0.3333, 0.0, 0.1648], ["Si", 0.1667, 0.1667, 0.1648], ["Si", 0.3333, 0.5, 0.1648], ["Si", 0.5, 0.8333, 0.1648], ["Si", 0.5, 0.3333, 0.1648], ["Si", 0.6667, 0.6667, 0.1648], ["Si", 0.8333, 0.0, 0.1648], ["Si", 0.6667, 0.1667, 0.1648], ["Si", 0.8333, 0.5, 0.1648], ["Si", 0.0, 0.8333, 0.1648], ["Si", 0.0, 0.3333, 0.1648], ["C", 1.0, 0.5, 0.1784], ["C", 0.1667, 0.8333, 0.1784], ["C", 0.0, 0.0, 0.1784], ["C", 0.1667, 0.3333, 0.1784], ["C", 0.3333, 0.6667, 0.1784], ["C", 0.3333, 0.1667, 0.1784], ["C", 0.5, 0.5, 0.1784], ["C", 0.6667, 0.8333, 0.1784], ["C", 0.5, 1.0, 0.1784], ["C", 0.6667, 0.3333, 0.1784], ["C", 0.8333, 0.6667, 0.1784], ["C", 0.8333, 0.1667, 0.1784], ["Si", 1.0, 0.5, 0.2197], ["Si", 0.1667, 0.8333, 0.2197], ["Si", 0.0, 0.0, 0.2197], ["Si", 0.1667, 0.3333, 0.2197], ["Si", 0.3333, 0.6667, 0.2197], ["Si", 0.3333, 0.1667, 0.2197], ["Si", 0.5, 0.5, 0.2197], ["Si", 0.6667, 0.8333, 0.2197], ["Si", 0.5, 1.0, 0.2197], ["Si", 0.6667, 0.3333, 0.2197], ["Si", 0.8333, 0.6667, 0.2197], ["Si", 0.8333, 0.1667, 0.2197], ["C", 0.1667, 0.6667, 0.2335], ["C", 0.3333, 0.0, 0.2335], ["C", 0.1667, 0.1667, 0.2335], ["C", 0.3333, 0.5, 0.2335], ["C", 0.5, 0.8333, 0.2335], ["C", 0.5, 0.3333, 0.2335], ["C", 0.6667, 0.6667, 0.2335], ["C", 0.8333, 0.0, 0.2335], ["C", 0.6667, 0.1667, 0.2335], ["C", 0.8333, 0.5, 0.2335], ["C", 0.0, 0.8333, 0.2335], ["C", 0.0, 0.3333, 0.2335], ["H", 0.1667, 0.6667, 0.2568], ["H", 0.3333, 0.0, 0.2568], ["H", 0.1667, 0.1667, 0.2568], ["H", 0.3333, 0.5, 0.2568], ["H", 0.5, 0.8333, 0.2568], ["H", 0.5, 0.3333, 0.2568], ["H", 0.6667, 0.6667, 0.2568], ["H", 0.8333, 0.0, 0.2568], ["H", 0.6667, 0.1667, 0.2568], ["H", 0.8333, 0.5, 0.2568], ["H", 0.0, 0.8333, 0.2568], ["H", 0.0, 0.3333, 0.2568], ["O", 0.5985, 0.7953, 0.8395], ["In", 0.1469, 0.0045, 0.6576], ["O", 0.2729, 0.6997, 0.91], ["La", 0.1896, 0.4552, 0.9291], ["O", 0.4937, 0.4944, 0.6348], ["O", 0.9507, 0.9636, 0.7929], ["O", 0.3156, 0.3134, 0.683], ["In", 0.366, 0.9833, 0.7233], ["O", 0.8825, 0.4165, 0.6934], ["La", 0.9565, 0.6095, 0.9294], ["O", 0.5989, 0.343, 0.7535], ["O", 0.484, 0.3624, 0.8637], ["O", 0.4696, 0.1749, 0.6996], ["O", 0.0336, 0.8571, 0.6904], ["In", 0.3166, 0.4915, 0.6617], ["O", 0.507, 0.0021, 0.963], ["O", 0.7266, 0.0377, 0.6804], ["O", 0.8304, 0.1642, 0.9636], ["In", 0.7199, 0.4452, 0.8606], ["La", 0.0247, 0.4197, 0.735], ["O", 0.1754, 0.3278, 0.9664], ["O", 0.4449, 0.0838, 0.8123], ["O", 0.2161, 0.0161, 0.7483], ["In", 0.5138, 0.8691, 0.6626], ["O", 0.3052, 0.5015, 0.8552], ["O", 0.0243, 0.1803, 0.726], ["In", 0.682, 0.6832, 0.9371], ["O", 0.1479, 0.3307, 0.6336], ["O", 0.7636, 0.2128, 0.7378], ["La", 0.6894, 0.2128, 0.9275], ["O", 0.9919, 0.4869, 0.6329], ["O", 0.266, 0.4795, 0.7465], ["O", 0.647, 0.4916, 0.6903], ["O", 0.0069, 0.0042, 0.9641], ["O", 0.8669, 0.0839, 0.8536], ["O", 0.4598, 0.9122, 0.7541], ["La", 0.9545, 0.872, 0.8623], ["La", 0.6679, 0.2123, 0.7846], ["In", 0.9264, 0.1387, 0.8066], ["O", 0.7404, 0.8338, 0.7284], ["O", 0.6627, 0.3405, 0.9639], ["La", 0.4411, 0.8577, 0.805], ["O", 0.4372, 0.1276, 0.9085], ["In", 0.7991, 0.0487, 0.7227], ["O", 0.948, 0.4962, 0.8533], ["O", 0.3394, 0.8228, 0.6943], ["O", 0.7448, 0.6526, 0.8522], ["In", 0.5839, 0.4751, 0.7847], ["La", 0.9618, 0.8239, 0.7424], ["O", 0.7856, 0.6685, 0.7799], ["La", 0.254, 0.4606, 0.8005], ["In", 0.6439, 0.9714, 0.867], ["O", 0.6637, 0.8358, 0.9637], ["In", 0.2521, 0.283, 0.8643], ["O", 0.649, 0.9697, 0.9122], ["O", 0.5152, 0.5152, 0.9651], ["O", 0.4957, 0.6772, 0.6841], ["O", 0.2206, 0.6555, 0.8102], ["La", 0.1852, 0.0051, 0.9285], ["O", 0.656, 0.8279, 0.6337], ["O", 0.8433, 0.6684, 0.6342], ["In", 0.4421, 0.1199, 0.8621], ["O", 0.7066, 0.0034, 0.7948], ["La", 0.2197, 0.0679, 0.8034], ["O", 0.7214, 0.4697, 0.9075], ["La", 0.7353, 0.7215, 0.6708], ["O", 0.6608, 0.3208, 0.6347], ["O", 0.505, 0.5978, 0.9093], ["O", 0.8328, 0.6686, 0.964], ["O", 0.2232, 0.073, 0.858], ["O", 0.3398, 0.6563, 0.9651], ["In", 0.5317, 0.6014, 0.8642], ["O", 0.6778, 0.2109, 0.8669], ["O", 0.0107, 0.6336, 0.7495], ["O", 0.9842, 0.0056, 0.6339], ["O", 0.2181, 0.2529, 0.9085], ["O", 0.1572, 0.8262, 0.9626], ["La", 0.1951, 0.7055, 0.864], ["O", 0.3617, 0.319, 0.7843], ["In", 0.4985, 0.3209, 0.6613], ["La", 0.92, 0.2743, 0.6614], ["O", 0.3349, 0.1694, 0.9641], ["O", 0.013, 0.4941, 0.9642], ["O", 0.1668, 0.8416, 0.6335], ["O", 0.9474, 0.3482, 0.9088], ["O", 0.0778, 0.8106, 0.8268], ["La", 0.0943, 0.6613, 0.6707], ["O", 0.0701, 0.7938, 0.8938], ["O", 0.4297, 0.9136, 0.8581], ["O", 0.5026, 0.0056, 0.6334], ["O", 0.1352, 0.2315, 0.8242], ["O", 0.3268, 0.6699, 0.6353], ["La", 0.9628, 0.5947, 0.8016], ["O", 0.7029, 0.4112, 0.8134], ["O", 0.3249, 0.1599, 0.634], ["O", 0.8527, 0.8595, 0.9118], ["In", 0.4515, 0.8248, 0.9363], ["La", 0.4677, 0.3526, 0.9264], ["In", 0.9127, 0.2937, 0.8657], ["O", 0.5109, 0.6514, 0.7842], ["In", 0.6816, 0.34, 0.7131], ["O", 0.1411, 0.4753, 0.6862], ["La", 0.4629, 0.7081, 0.7325], ["In", 0.8445, 0.0094, 0.9396], ["O", 0.9587, 0.3409, 0.7916], ["La", 0.2779, 0.2642, 0.7307], ["In", 0.7227, 0.8078, 0.7988]]}, "definitions": "The barrier for holes is the channel's valence edge less the insulator's, and that for electrons is the insulator's conduction edge less the channel's. By our own rule, the glass's valence edge passes over one filled level for every 20 anions, which in oxides usually puts it 0.2 to 0.7 eV under the highest, and with nitrogen can put it further. Its conduction edge passes over up to as many empty levels that are spread over fewer than ten atoms.", "run_times": ["r²SCAN and HSE06 on the channel's crystal (8 atoms): 8 s on 16 vCPUs (Intel Xeon).", "melt, quench and vibrations of the glass with PET-MAD, 6 runs (100 atoms): 862 to 1,964 s each on 4 vCPUs (AMD EPYC, Intel Xeon).", "r²SCAN relaxation of the glass in the DFT code, 6 runs (100 atoms): 172 to 938 s each on 16 vCPUs (AMD EPYC, Intel Xeon).", "levels of the glass in the DFT code, once with HSE06 and twice with dielectric-dependent PBE0, 6 runs (100 atoms): 306 to 519 s each on 16 vCPUs (AMD EPYC, Intel Xeon).", "melt and quench of the insulator on the channel with PET-MAD, 10 runs (275 atoms): 646 to 1,618 s each on 16 vCPUs (AMD EPYC, Intel Xeon).", "r²SCAN relaxation of the stack in the DFT code, 10 runs (371 atoms): 220 to 592 s each on 16 vCPUs (AMD EPYC, Intel Xeon)."]}